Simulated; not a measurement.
{"formula": "CoBr2", "space_group": "P-3m1", "property": "the elastic constants, and the bulk, shear and Young's moduli", "method": {"name": "small strains, starting from the crystal as relaxed in vdW-DF3-opt2", "program": "VASP 6.6.1", "run_in": "vdW-DF3-opt2", "as_run": ["VASP strained the relaxed crystal, in vdW-DF3-opt2."], "by_quantity": ["bulk modulus: vdW-DF3-opt2, Hill's mean"], "in_general": "The cell is strained slightly along each independent direction, its atoms are relaxed, and the elastic constants are read from the stresses, in the ground state's own method and magnetic order. The moduli are Hill's means for a dense polycrystal at 0 K. They say how a perfect crystal gives at first, and nothing of when it yields or breaks. Our DFT code, VASP or ABINIT gives the forces and stresses, and our own scripts fit the constants to them. Outside our DFT code they also relax the atoms, and they correct VASP's stress for its cutoff."}, "notes": ["VASP strained the relaxed crystal, in vdW-DF3-opt2."], "structure": {"cell": {"a": 3.679, "c": 5.947}, "sites": [["Co", "1a", 0, 0, 0], ["Br", "2d", "1/3", "2/3", 0.2412]], "relaxed_in": "vdW-DF3-opt2", "starting_structure": "a calculated one from the Materials Project"}, "values": {"bulk_modulus_in_GPa": 27, "shear_modulus_in_GPa": 11, "Young's_modulus_in_GPa": 29}, "notes_on_the_results": {"notes": ["Elastic constants in GPa (atoms relaxed under strains of about 1%, x along a and y in the plane of a and b): C₁₁ = 58.0, C₁₂ = 31.4, C₁₃ = 11.5, C₃₃ = 32.7, C₄₄ = 8.1, C₁₄ = −2.7.", "A polycrystal, by Hill's mean: bulk modulus 26.5 GPa, shear modulus 11.2 GPa, Young's modulus 29.4 GPa, Poisson's ratio 0.32."]}, "run_times": {"this_calculation": ["The learned potential PET-OMat, finite-difference Hessian to precondition DFT's relaxation, 5 runs (6 atoms): 11 to 12 s each on 4 vCPUs (Intel Xeon), summing to 57 s.", "VASP, vdW-DF3-opt2 relaxation in a fixed cell for the elastic constants, 5 runs (6 atoms, 1,944 k-points, spin-polarised): from 6.3 min (2 steps) to 2.5 h (3 steps) on 16 vCPUs (AMD EPYC), summing to 4.4 h.", "Together these used 70 vCPU-hours."]}}